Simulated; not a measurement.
{"formula": "Cu4SnS4", "space_group": "Pnma", "property": "Bader charges", "method": {"name": "r²SCAN, with Bader's analysis of the density", "program": "our DFT code", "known_error": "In our tests on over 100 crystals, our DFT code's and VASP's mean charges of an element differed by 0.01 e in the median, and by about 0.3 e at most, in perchlorates, where our DFT code's match a calculation with all the electrons."}, "notes": ["A Bader charge is not an oxidation state: in a salt it's usually smaller, and in an alloy it also counts how the atoms share the space.", "Our own script averages the atoms' charges, and gives any maximum of the density on a bond between two like atoms of a non-metal or metalloid to those atoms.", "Electrons between the atoms, as in an electride, count as an atom's unless the density has a maximum there.", "The values leave out spin–orbit coupling.", "The remaining notes are on the crystal's structure and ground state.", "r²SCAN puts Cu's and Ag's filled d levels too high, so such a compound's gap is typically 0.6 to 1.1 eV too narrow, and can close."], "structure": {"cell": {"a": 13.453, "b": 7.608, "c": 6.429}, "sites": [["Cu", "4c", 0.0742, 0.25, 0.0997], ["Cu", "4c", 0.1663, 0.25, 0.435], ["Cu", "8d", 0.1664, 0.5132, 0.8849], ["Sn", "4c", 0.418, 0.25, 0.8865], ["S", "4c", 0.0904, 0.25, 0.7483], ["S", "4c", 0.419, 0.25, 0.2694], ["S", "8d", 0.1755, 0.0018, 0.2428]], "relaxed_in": "r²SCAN", "starting_structure": "a calculated one from the Materials Project"}, "values": {"mean_charges_e": {"Cu": 0.52, "Sn": 1.46, "S": -0.88}, "mean_basin_volumes_Å3": {"Cu": 13.2, "Sn": 19.7, "S": 23.0}}, "ground_state": {"method": "r²SCAN", "program": "our DFT code", "energy_above_hull_meV_per_atom": 55, "magnetic_order": "none"}, "run_times": {"this_property": ["Our DFT code, r²SCAN single point with Bader charges (36 atoms, 144 k-points): 53 s on 16 vCPUs (AMD EPYC)."]}}